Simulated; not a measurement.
{"formula": "Ta3Fe", "space_group": "P2_1/m", "property": "Bader charges", "method": {"name": "r²SCAN, with Bader's analysis of the density", "program": "our DFT code", "known_error": "In our tests on over 100 crystals, our DFT code's and VASP's mean charges of an element differed by 0.01 e in the median, and by about 0.3 e at most, in perchlorates, where our DFT code's match a calculation with all the electrons."}, "notes": ["Sites are numbered by element in the order of the structure's list, and are given only where an element's atoms differ by 0.05 e or more.", "A Bader charge is not an oxidation state: in a salt it's usually smaller, and in an alloy it also counts how the atoms share the space.", "Our own script averages the atoms' charges, and gives any maximum of the density on a bond between two like atoms of a non-metal or metalloid to those atoms.", "Electrons between the atoms, as in an electride, count as an atom's unless the density has a maximum there.", "The values leave out spin–orbit coupling.", "The remaining notes are on the crystal's structure and ground state.", "r²SCAN puts the magnetic metals Cr, Fe and Co too low in energy beside many of their compounds, so one that has been made can seem unstable, most of all where that element is among its competing phases."], "caution": "The crystal's structure or ground state is in some doubt; see the notes after the results.", "structure": {"cell": {"a": 3.029, "b": 8.567, "c": 5.213, "beta": 103.9}, "sites": [["Ta", "2e", 0.0822, 0.25, 0.163], ["Ta", "4f", 0.3423, 0.0497, 0.7355], ["Fe", "2e", 0.775, 0.25, 0.5607]], "relaxed_in": "r²SCAN", "starting_structure": "a calculated one from the Alexandria database"}, "values": {"mean_charges_e": {"Ta": 0.46, "Fe": -1.37}, "charges_of_unlike_sites_e": {"Ta1": 0.56, "Ta2": 0.41}, "mean_basin_volumes_Å3": {"Ta": 16.9, "Fe": 15.0}}, "ground_state": {"method": "r²SCAN", "program": "our DFT code", "energy_above_hull_meV_per_atom": 111, "magnetic_order": "ferromagnetic", "kind_of_order_is_decided_in_this_method": false}, "notes_on_the_results": {"notes": ["The remaining notes are on the crystal's structure and ground state.", "Another structure of this formula, one from Alexandria in space group P4/mmm, lies 66 meV per atom below the crystal.", "The magnetic order is undecided, since the lowest states are too close to rank with confidence. DFT often gives a metal weak moments that the real one lacks, so this one's may not be real."]}, "run_times": {"this_property": ["Our DFT code, r²SCAN single point with Bader charges (8 atoms, 720 k-points, spin-polarised): 53 s on 16 vCPUs (Intel Xeon)."]}}